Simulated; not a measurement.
{"material": "amorphous ZrO₂", "defect": "Lu in place of Zr", "method": "These results are calculated by density functional theory, in the hybrid HSE06 unless a key names another functional. The film is modelled by 6 periodic cells, with no surface, which were chosen from 12 for a low energy and a wide gap. First the learned potential PET-MAD-S 1.6 quenched them from the melt at about 70 K/ps, with springs to keep hot anions from pairing. r²SCAN then aged each by keeping whichever of over 100 local disturbances lowered it, and r²SCAN+rVV10 relaxed it to zero stress. Plain r²SCAN then relaxed its atoms once more. Each site is a random Zr atom of a cell. The film only relaxes about the defect, and isn't melted or annealed with it, so an impurity that was there during growth may be bonded otherwise. Our plane-wave PAW DFT code relaxed each charge at fixed volume and spin, first in r²SCAN (500 eV) from distorted starts and from the neighbouring charges' structures, and then in HSE06 (450 eV) from the best of those, at Γ. Spin–orbit coupling and zero-point motion are left out. Charged cells have Kumagai and Oba's correction, and vertical levels that of Gake et al., both in our own code, with the film's dielectric constants from perturbation theory in r²SCAN, at Γ in one to three of its cells.", "known_error": "In our tests, mostly on vacancies, H and main-group guests in oxides and nitrides, a site's thermodynamic level in HSE06 moved by 0.05 eV in VASP at the same structures (root mean square), by 0.2 in a cell four times as large, and by 0.2 with 60% more starts, which moved a mean of six sites by 0.1. Most hardly moved, and a few by 1 eV or more. Those starts moved HSE06's vertical levels by 0.4 eV, and formation energies in both HSE06 and r²SCAN by 0.2, apart from two sites in Si₃N₄. Where we compared them, HSE06's gaps of such cells lay from about 1.5 eV under measured ones (SiO₂ and AlN) to about 1 over (Nb₂O₅), so whether a level near an edge is in a real film's gap isn't settled.", "check_against_measurements": "In HSE06, eleven vertical levels in amorphous oxides were 0.9 eV from measured absorption, photoemission and detrapping energies (root mean square), which misses our bar of 0.6, though an absorption also has the attraction that these leave out. The error in a change was 1.2 eV, against 2.1 for predicting none. HSE06's thermodynamic levels in two silicate glasses failed against redox potentials in melts: under 80% of pairs were in order, and changes were worse than predicting none. A melt compensates each charge and these cells don't, and the errors follow the defect's charge, by about 1 eV for each unit.", "definitions": "A level is the Fermi level at which two relaxed charges are equal in energy, whatever barrier lies between them. A vertical level keeps the atoms of its first charge, and has no attraction between electron and hole. Each method's edges are its own highest filled and lowest empty levels of the same cell with nothing added. They can be tail states, and they and the film's own traps can lie on the miscoordinated atoms that a fast quench leaves. U is the level at which a charge gains an electron less that at which it loses one. It is given only at sites where every carrier is on or beside the defect, and the spin on the Lu changes in both steps with no bond between anions made or broken, so its mean needn't be the difference of the mean levels. A carrier counts as spread if under about half of it lies in a sphere of 15 atoms' volume. So small a cell can't hold a shallow, hydrogen-like state. A state with no unpaired electron is spin-restricted. Each method has its own state of each charge, which is the lowest that it found, except that one with a spread carrier has to be 0.7 eV lower to count, and one with a carrier trapped elsewhere 0.5 eV. Charges that weren't tried can be lower, as the film itself can trap further carriers. A bond is any contact within 0.45 Å of the covalent radii's sum that no third atom bridges at over 80°. Formation energies have the Fermi level at the method's own valence edge, and exchange atoms with hcp Lu and ω-Zr. They leave out what the glass itself gained, where undoing the defect shows a gain. If the Lu held all the change, its formal valence would be the charge plus 4. An atom's spin or share is that in its Voronoi cell.", "charges_tried": ["0", "−1"], "site": "6 of 6", "place_angstrom": [5.44, 4.09, 9.67], "bonds_of_the_Zr_that_was_there_in_r2scan": "O at 1.98, O at 2.03, O at 2.07, O at 2.16, O at 2.17, O at 2.27 Å", "the_host_cells_atoms_by_number_of_bonds_in_r2scan": {"O": {"2": 3, "3": 46, "4": 23}, "Zr": {"5": 1, "6": 15, "7": 19, "8": 1}}, "structure_before_relaxing_made_from_the_r2scan_host": {"lattice_angstrom": [[10.994, 0.081, 0.074], [0.081, 10.905, 0.126], [0.074, 0.126, 11.398]], "positions_angstrom": {"O1": [4.86, 6.27, 2.72], "O2": [1.33, 9.78, 9.16], "O3": [1.56, 4.63, 2.19], "O4": [8.63, 9.08, 5.44], "O5": [1.15, 8.59, 0.86], "O6": [3.17, 3.55, 7.18], "O7": [1.29, 1.63, 1.76], "O8": [3.25, 0.79, 4.55], "O9": [8.78, 1.88, 11.35], "O10": [1.94, 6.89, 8.3], "O11": [4.23, 0.2, 7.14], "O12": [4.74, 4.0, 4.58], "O13": [1.36, 8.25, 5.72], "O14": [10.68, 7.02, 3.38], "O15": [9.12, 9.49, 0.29], "O16": [6.85, 5.17, 5.95], "O17": [9.93, 2.84, 2.06], "O18": [4.96, 5.86, 8.53], "O19": [7.55, 9.6, 9.31], "O20": [2.74, 5.62, 5.71], "O21": [7.05, 10.8, 6.62], "O22": [7.15, 7.21, 10.56], "O23": [6.08, 8.7, 4.34], "O24": [2.41, 1.27, 8.63], "O25": [8.53, 10.79, 3.04], "O26": [8.61, 3.41, 7.22], "O27": [5.68, 0.13, 3.44], "O28": [7.58, 5.42, 1.07], "O29": [0.25, 1.06, 4.26], "O30": [7.29, 3.99, 10.38], "O31": [9.87, 10.48, 9.27], "O32": [3.7, 9.11, 5.3], "O33": [3.99, 8.4, 8.26], "O34": [10.1, 6.32, 1.08], "O35": [4.88, 6.81, 5.82], "O36": [9.74, 4.17, 11.08], "O37": [2.22, 6.03, 0.09], "O38": [5.79, 3.35, 7.77], "O39": [5.4, 1.76, 5.48], "O40": [8.26, 4.4, 3.23], "O41": [3.13, 10.69, 11.05], "O42": [10.56, 3.95, 4.82], "O43": [4.65, 7.76, 10.76], "O44": [3.84, 3.52, 2.21], "O45": [0.65, 4.57, 8.17], "O46": [1.56, 3.14, 10.99], "O47": [7.77, 1.54, 8.84], "O48": [0.28, 0.12, 0.01], "O49": [0.97, 2.34, 6.91], "O50": [8.19, 2.13, 5.07], "O51": [9.76, 0.25, 6.69], "O52": [10.43, 7.45, 10.1], "O53": [6.68, 10.76, 0.66], "O54": [9.17, 5.47, 8.89], "O55": [4.88, 5.27, 11.4], "O56": [10.93, 6.08, 6.26], "O57": [7.51, 7.74, 2.2], "O58": [3.2, 4.48, 9.71], "O59": [2.13, 3.36, 4.54], "O60": [9.99, 8.19, 7.39], "O61": [2.49, 6.91, 3.2], "O62": [8.65, 6.5, 4.8], "O63": [4.62, 2.54, 10.69], "O64": [10.85, 9.64, 4.29], "O65": [10.77, 2.22, 9.39], "O66": [2.59, 9.57, 2.97], "O67": [6.43, 2.47, 2.07], "O68": [5.2, 10.3, 9.78], "O69": [3.85, 0.82, 1.68], "O70": [1.78, 10.8, 6.7], "O71": [5.13, 8.7, 1.71], "O72": [6.96, 8.06, 7.41], "Zr73": [1.81, 3.17, 8.94], "Zr74": [4.86, 4.76, 6.45], "Zr75": [8.81, 6.31, 2.68], "Zr76": [0.59, 2.77, 3.28], "Zr77": [10.78, 2.15, 0.3], "Zr78": [8.27, 11.0, 10.63], "Zr79": [2.06, 10.68, 1.35], "Zr80": [8.59, 9.63, 7.56], "Zr81": [4.85, 0.69, 11.36], "Zr82": [5.99, 8.37, 9.26], "Zr83": [1.09, 4.3, 6.12], "Zr84": [8.92, 3.3, 9.26], "Zr85": [1.01, 6.73, 1.73], "Zr86": [5.31, 10.55, 5.5], "Zr87": [2.97, 1.64, 6.38], "Zr88": [1.74, 10.13, 4.79], "Zr89": [10.83, 6.56, 8.28], "Zr90": [9.38, 0.24, 4.6], "Zr91": [4.16, 8.17, 3.35], "Zr92": [8.58, 4.17, 5.24], "Zr93": [4.9, 2.08, 3.3], "Zr94": [6.91, 7.29, 5.61], "Zr95": [7.09, 1.93, 6.89], "Zr96": [8.93, 6.11, 10.81], "Zr97": [6.99, 9.75, 2.47], "Zr98": [0.28, 0.51, 7.99], "Zr99": [10.95, 9.33, 10.79], "Zr100": [10.35, 7.87, 5.25], "Zr101": [8.01, 3.36, 1.32], "Zr102": [3.33, 10.3, 8.94], "Zr103": [2.94, 4.11, 0.49], "Zr104": [3.01, 7.53, 6.56], "Zr105": [3.26, 4.99, 3.58], "Zr106": [3.37, 6.56, 9.74], "Zr107": [5.81, 6.78, 0.9], "Lu108": [5.44, 4.09, 9.67]}}, "gap_in_hse06_ev": 5.24, "gap_in_r2scan_ev": 4.07, "levels": [{"charges": "0/−1", "above_valence_edge_in_hse06_ev": 0.64, "below_conduction_edge_in_hse06_ev": 4.6, "above_valence_edge_in_r2scan_ev": 0.34, "notes_on_hse06": ["Here the spin changes on the atoms beside the Lu, and hardly on the Lu itself."]}], "vertical_levels": [{"from_charge": "0", "to_charge": "−1", "above_valence_edge_in_hse06_ev": 2.2, "below_conduction_edge_in_hse06_ev": 3.04}], "states_in_hse06": [{"charge": "0", "unpaired_electrons": 1, "carriers": "on or beside the defect", "lowest_of_the_charges_tried_at_fermi_levels": "below 0.64 eV", "formation_energy_in_r2scan_ev": 2.21, "bonds_of_the_added_Lu": "O at 2.11, O at 2.12, O at 2.22, O at 2.23, O at 2.30, O at 2.30 Å", "atoms_with_most_spin": [{"atom": "O38", "spin": 0.52, "from_the_added_atom_angstrom": 2.2, "bonds": "Zr at 2.14, Zr at 2.14, Lu at 2.23 Å"}, {"atom": "O6", "spin": 0.41, "from_the_added_atom_angstrom": 3.1, "bonds": "Zr at 2.10, Zr at 2.17, Zr at 2.40 Å"}], "other_minima": [{"uncorrected_energy_over_this_in_hse06_ev": -0.35, "unpaired_electrons": 1, "carriers": "some trapped elsewhere in the film"}, {"uncorrected_energy_over_this_in_hse06_ev": 0.25, "unpaired_electrons": 1}, {"uncorrected_energy_over_this_in_hse06_ev": 0.27, "unpaired_electrons": 1}], "unpaired_electrons_tried_in_either_method": [1], "starts": {"HSE06": 4, "r²SCAN": 11}, "largest_force_ev_per_angstrom": 0.018, "relaxed_positions_of_atoms_that_moved_over_0.15_angstrom": {"O6": [3.56, 3.4, 7.32], "O18": [4.83, 5.92, 8.39], "O20": [2.77, 5.55, 5.85], "O35": [4.86, 6.86, 5.67], "O45": [0.81, 4.64, 8.13], "O49": [1.13, 2.46, 6.92], "O63": [4.5, 2.54, 10.8]}}, {"charge": "−1", "unpaired_electrons": 0, "lowest_of_the_charges_tried_at_fermi_levels": "above 0.64 eV", "formation_energy_in_r2scan_ev": 2.55, "correction_included_in_hse06_ev": 0.02, "bonds_of_the_added_Lu": "O at 2.11, O at 2.13, O at 2.19, O at 2.26, O at 2.30, O at 2.33 Å", "unpaired_electrons_tried_in_either_method": [0], "starts": {"HSE06": 2, "r²SCAN": 8}, "largest_force_ev_per_angstrom": 0.022, "relaxed_positions_of_atoms_that_moved_over_0.15_angstrom": {"O18": [4.84, 5.88, 8.39], "O38": [5.8, 3.31, 7.62]}}]}